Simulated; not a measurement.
{"formula": "RbPuGeS3", "space_group": "P2_1/m", "property": "relaxed structure and formation energy", "method": {"name": "r²SCAN+rVV10", "program": "dft", "known_error": "On compounds of Pa to Cm in our tests, with or without rVV10, it missed over 50 measured formation enthalpies by 0.07 to 0.08 eV per atom and 147 volumes by 2.2% on average."}, "notes": ["A learned potential took the relaxation's first steps, and DFT finished it. No distortion of lower symmetry was looked for, except any that an order of spins or orbitals brings, so the crystal may be unstable against one.", "The values with spin–orbit coupling rest on a further run, with no atom moved and the spins started along c. All the others leave it out. With Pa to Cm we haven't tested the coupling's effect on the formation energy against measurement, and it can differ much between functionals and between programs.", "The hull is built from a list of measured and predicted phases of these elements, in the same method. Most of those were relaxed by a learned potential and then loosely by DFT, which in a few left the potential's cell as it was.", "In our tests the cohesive energies of Th to Cm missed by up to 1 eV per atom.", "The density takes Pu's mass number as 244.", "A label such as S1 counts that element's sites, in the structure's order.", "Our list of phases has no other structure of this formula, so none was compared.", "A partly filled 5f shell has several states in r²SCAN, and a calculation can end in one that is up to 0.1 eV per atom above the lowest, with another gap and another ranking of the magnetic orders.", "The moments on plutonium are the spins alone, without the orbital moment, which opposes the spin and is usually as large or larger. The real moments on plutonium, and their order, may be quite different, or they may vanish. With five 5f electrons plutonium's real moment is about 1 μB at most, and with six it is zero, so a larger spin here doesn't mean a larger real moment.", "Plutonium has no stable isotope, so this crystal is radioactive.", "Its two gaps alone don't show whether spin–orbit coupling has inverted the bands.", "With spin–orbit coupling a gap in r²SCAN+rVV10 is usually too narrow, unless the bands are inverted, so it needn't be nearer the real one than the gap without.", "r²SCAN+rVV10 can choose the wrong magnetic order, or give one to a crystal that really has none."], "caution": "Some of these results are doubtful; see the notes after them.", "structure": {"cell": {"a": 8.42, "b": 3.925, "c": 10.916, "beta": 107.46}, "sites": [["Rb", "2e", 0.2482, 0.25, 0.2882], ["Pu", "2e", 0.6486, 0.25, 0.155], ["Ge", "2e", 0.1289, 0.25, 0.5613], ["S", "2e", 0.0997, 0.25, 0.7643], ["S", "2e", 0.5922, 0.25, 0.8922], ["S", "2e", 0.678, 0.25, 0.4198]], "relaxed_in": "r²SCAN+rVV10", "before_relaxation": {"source": "a calculated one from the Alexandria database", "space_group": "P2_1/m", "cell": {"a": 8.539, "b": 4.001, "c": 10.951, "beta": 108.55}, "sites": [["Rb", "2e", 0.2408, 0.25, 0.2779], ["Pu", "2e", 0.6465, 0.25, 0.1533], ["Ge", "2e", 0.1364, 0.25, 0.5673], ["S", "2e", 0.1106, 0.25, 0.7749], ["S", "2e", 0.5838, 0.25, 0.8936], ["S", "2e", 0.6764, 0.25, 0.4132]]}}, "values": {"formation_energy_eV_per_atom": -1.377, "energy_above_hull_meV_per_atom": 84, "cohesive_energy_eV_per_atom": 4.35, "band_gap_eV": 0.59, "gap_is_direct": false, "least_direct_gap_eV": 0.63, "density_g_per_cm3": 4.81, "volume_Å3_per_atom": 28.68, "magnetic_order": "ferromagnetic", "kind_of_order_is_decided_in_this_method": false, "net_moment_μB_per_formula_unit": 5.0, "formation_energy_with_spin_orbit_eV_per_atom": -1.363, "band_gap_with_spin_orbit_eV": 0.36, "dimensions_of_bonding": 3, "is_polar": false, "nearest_neighbours_Å": {"Ge–S": 2.3, "Pu–S": 2.76, "Rb–S": 3.34}, "neighbours": {"Rb": "7 S at 3.34 to 3.63 Å and 1 Ge at 3.42 Å", "Pu": "6 S (3 at 2.76 and 3 at 2.83 Å) [PuS₆ octahedron, angles 82 to 102°]", "Ge": "3 S (1 at 2.30 and 2 at 2.52 Å) [GeS₃ trigonal pyramid]", "S1": "1 Ge at 2.30 Å, 2 Pu at 2.83 Å and 2 Rb at 3.43 Å", "S2": "3 Pu at 2.76 Å and 2 Rb at 3.34 Å", "S3": "2 Ge at 2.52 Å (102° apart), 1 Pu at 2.83 Å and 3 Rb (1 at 3.47 and 2 at 3.63 Å)"}, "shortest_distances_of_other_pairs_Å": {"Ge–Ge": 2.93, "Pu–Ge": 3.67, "Rb–Rb": 3.92, "Pu–Pu": 3.92}, "lowest_mixture_of_other_formulas": [{"formula": "Rb2GeS3", "space_group": "C2/m", "share_of_atoms": 0.5, "formation_energy_eV_per_atom": -1.125, "structure_is_from": "the Materials Project"}, {"formula": "Pu2S3", "space_group": "Pnma", "share_of_atoms": 0.417, "formation_energy_eV_per_atom": -2.157, "structure_is_by_analogy": true}, {"formula": "Ge", "share_of_atoms": 0.083}], "energy_above_that_mixture_meV_per_atom": 84}, "notes_on_the_results": {"notes": ["Through its 6 S, Pu shares edges with 4 Pu and 2 Ge. Through its 3 S, Ge shares edges with 2 Pu, and corners with 2 Ge (Ge–S–Ge 102°). That count leaves out Rb.", "The formation energy is relative to bcc Rb, distorted δ-Pu (not its usual form, antiferromagnetic in r²SCAN+rVV10, unlike the real metal), diamond Ge and orthorhombic S₈.", "The magnetic order is undecided, since the lowest states are too close to rank with confidence.", "The band gap runs from the top of the valence bands at the zone-boundary point k = (0, 0, 0.5) in the majority spin to the bottom of the conduction bands at Γ in the other. The least direct gap within one spin lies at the zone-boundary point k = (0, 0, 0.5). r²SCAN puts the filled 5f levels of plutonium too high and the empty ones too low, so the real gap may be much wider than r²SCAN's. Here k is in the reciprocal axes of the conventional cell.", "A run with spin–orbit coupling can settle in several states, so it was started both afresh and from the saved density of a run without the coupling. The start from the density gives the values with the coupling, since it ended 28 meV per Pu atom below the fresh start, which had a gap of 0.29 eV. These starts can't rule out a still lower state. Each run that read the density was on the DFT code, and its time includes a repeat of the run that saved it."]}, "run_times": {"relaxation_and_ground_state": ["The learned potential PET-OMat, first guess at the structure, which DFT may not use (12 atoms): 9 s on 4 vCPUs (AMD EPYC).", "r²SCAN+rVV10 single point, 3 runs (12 atoms, spin-polarised): from 96 s (40 k-points, light settings) to 2.9 min (30 k-points) on 4 vCPUs (Intel Xeon), summing to 7.3 min.", "r²SCAN+rVV10 single point, 14 runs (spin-polarised): from 15 s (24 atoms, 20 k-points, light settings) to 5.9 min (48 atoms, 16 k-points, light settings) on 16 vCPUs, summing to 22 min.", "r²SCAN+rVV10 relaxation (12 atoms, 60 k-points, spin-polarised, 8 steps): 6.0 min on 16 vCPUs (Intel Xeon).", "r²SCAN+rVV10 single point with band energies, 4 runs (12 atoms, spin-polarised): from 21 s (40 k-points, bands at 19 k-points) to 2.0 min (120 k-points, bands at 123 k-points) on 16 vCPUs, summing to 4.4 min.", "r²SCAN+rVV10+SOC single point with band energies, 2 runs (12 atoms, 40 k-points): 4.2 min (bands at 19 k-points) and 15 min (with a search for the band edges over many further k-points) on 16 vCPUs (Intel Xeon).", "r²SCAN+rVV10+SOC single point with band energies, 2 runs (12 atoms, 40 k-points): 9.6 min (bands at 19 k-points) and 65 min (with a search for the band edges over many further k-points) on 4 vCPUs (Intel Xeon).", "Together these used 19 vCPU-hours."]}}